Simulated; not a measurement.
{"property": "how strain changes a hop's barrier", "host": "zircon-type HfSiO4", "formula": "HfSiO4", "defect": "an interstitial C", "symbol": "C_i", "method": "Plane-wave PAW DFT, in a supercell of 180 sites with one k-point away from Γ, Gaussian smearing of 0.01 eV and no symmetry, at 0 K and without vibrations, dispersion or spin–orbit coupling. The starts are the lowest form and the highest saddle of the lowest path for long-range travel that a search with elastic bands had found in r²SCAN, without strain and with an older build. r²SCAN relaxed the atoms to 0.005 eV/Å without strain, and to 0.01 at each strain of the series. The saddle, to twice those forces, came from a minimum-mode search that tested its curvature and order once but not its ends, and was mostly followed by relaxations across that mode and our own Newton steps along it. HSE06 and PBEsol each moved the atoms again, without strain. Each method has its own lattice and elastic constants, and its cutoff's middle is 570 eV in r²SCAN, 510 eV in HSE06 and 510 eV in PBEsol. Each relaxed cell was searched for lower electronic states. A strained one starts from the unstrained structure and magnetic order, so another form may come lower under strain. Dipoles come from the stress less the perfect supercell's, averaged over the defect's own symmetry. Charged formation energies have Kumagai and Oba's correction, with r²SCAN's static permittivity and its slope in the strain. Their dipoles take the band edge's own slope, in place of the program's estimated offset. A barrier is a plain difference of energies.", "known_error": "This kind missed its check against measurements. The main methods missed five measured migration volumes, all small, by 93% of their mean size on average. Only one was in a host with a gap, germanium, where r²SCAN has the right sign but over twice the size. No saddle's anisotropy was checked. A migration volume can depend on the supercell's size, mostly in oxides and Ge. In r²SCAN a larger supercell changed 13 of 77 migration volumes by over 10% and 0.5 Å³, with a median of 19% among those. Ten of them were among the 32 in oxides, and two among the five in Ge.", "definitions": "Strain and stress are positive in tension. The conventional cell's a lies along x and its b in the plane of x and y, and tensors are listed as xx, yy, zz, yz, xz and xy. The elastic dipole is minus the formation energy's slope in the strain, with the atoms' chemical potentials fixed. The relaxation volume is that energy's slope in the pressure, where 1 Å³ is 6.24 meV/GPa. It's the crystal's change of volume at a fixed number of sites. An atom's listed neighbours are only its nearest, and may leave out bonds that are over about a tenth longer. A charged defect's values depend on where its electrons go, and have the Fermi level tied to the valence band's top unless they name the conduction band. Where a strain splits either edge, dipoles and slopes take its mean. The barrier is the saddle's energy over the lowest form's, which needn't lie beside it, and leaves out the defect's formation. The migration dipole is the saddle's less the mean over the lowest form's orientations, and a positive migration volume means that pressure raises the barrier. Under biaxial strain the crystal is a film on the named plane with a free face, and under uniaxial stress a bar along the named direction with free sides, both by linear elasticity. Slopes are for the printed orientation under each equivalent plane or direction. The series takes at each sign the one that lowers the energy most, as if the defect could turn, and does so for the form and the saddle separately, so it gives the easiest copy of this hop, which needn't be enough for long-range travel. The barrier's slopes hold only while a strain splits the lowest form's orientations by less than kT.", "notes": ["Another saddle on the path lay within 0.15 eV of this one, and could become the highest under strain.", "Another path's top lay within 0.15 eV of this saddle, and could come lower under strain.", "This charge needn't be the stable one at a given Fermi level.", "The series changes the barrier by more than the margin at which the search met another form. No such rival was strained, so at the larger strains this needn't be the barrier to travel.", "Without strain, one such path runs only along one line, or any equivalent one, and the search found none as low that spreads further."], "host_crystal": {"space_group": "I4_1/amd", "a_b_c_Å": {"r²SCAN": [6.581, 6.581, 5.971], "HSE06": [6.591, 6.591, 5.958], "PBEsol": [6.582, 6.582, 5.965]}, "volume_per_atom_Å3": {"r²SCAN": 10.78, "HSE06": 10.78, "PBEsol": 10.77}, "bulk_modulus_GPa": {"r²SCAN": 235, "HSE06": 231, "PBEsol": 226}, "elastic_constants_in_r²SCAN_GPa": {"C11": 448, "C12": 69, "C13": 156, "C33": 501, "C44": 117, "C66": 53}, "band_gap_eV": {"r²SCAN": 5.99, "HSE06": 7.24, "PBEsol": 5.37}, "gap_under_pressure_meV_per_GPa": {"r²SCAN": 24.8, "HSE06": 24.6, "PBEsol": 22.8}}, "lowest_form": {"charge": -2, "net_spin_μB": 0, "structure_in_r²SCAN": {"point_group_within_0.1_Å": "1", "in_words": "One C has 1 O at 1.51 Å, 1 Si at 1.74 Å and 2 Hf at 2.08 to 2.21 Å, and lies 0.46 Å from a site of O, which in the perfect crystal has 3 neighbours at a mean 2.00 Å. One O lies between the sites, with 1 C at 1.51 Å and 2 Hf at 2.10 to 2.12 Å. The host's other largest moves are O by 0.31 Å.", "nearest_atoms_Å": ["O 0.72 0.04 0.23", "C -0.72 -0.04 -0.23", "Si -0.38 -1.37 -1.30", "Hf -0.25 1.92 0.31", "Hf -0.27 -1.19 1.61", "O 1.91 -1.57 1.47"]}, "Bader_charges_and_volumes_in_r²SCAN": "C -1.30 e and 12.6 Å³; O -1.10 e and 9.9 Å³; the perfect host's Hf +2.81 e and 9.4 Å³; the perfect host's O -1.53 e and 13.1 Å³; the perfect host's Si +3.32 e and 2.8 Å³", "elastic_dipole_eV": {"r²SCAN": [14.8, 13.9, 20.0, 4.2, 2.7, -0.8], "HSE06": [14.8, 14.1, 20.4, 4.3, 2.6, -0.7], "PBEsol": [13.1, 12.5, 18.3, 4.0, 2.5, -0.7]}, "relaxation_volume_Å3": {"r²SCAN": 10.7, "HSE06": 10.9, "PBEsol": 9.9}, "relaxation_volume_with_the_Fermi_level_at_the_conduction_band_Å3": {"r²SCAN": 2.7, "HSE06": 3.0, "PBEsol": 2.6}}, "saddle": {"charge": -2, "net_spin_μB": 0, "structure_in_r²SCAN": {"point_group_within_0.1_Å": "2", "in_words": "One C lies between the sites, with 2 Si at 1.91 to 1.92 Å, 2 O at 2.06 Å and 2 Hf at 2.59 to 2.60 Å. The host's other largest moves are O by 0.40 Å, O by 0.39 Å, O by 0.39 Å and O by 0.39 Å.", "nearest_atoms_Å": ["C 0.00 0.00 0.00", "Si 1.13 1.35 0.73", "Si 1.14 -1.36 -0.72", "O 0.09 1.99 -0.51", "O 0.09 -1.99 0.52", "Hf -1.96 1.53 -0.73", "Hf -1.96 -1.54 0.74", "O 1.57 0.39 2.04", "O 1.58 -0.41 -2.04"]}, "Bader_charges_and_volumes_in_r²SCAN": "C -1.60 e and 14.0 Å³", "elastic_dipole_eV": {"r²SCAN": [6.4, -6.3, 17.6, -6.7, 0.0, 0.0], "HSE06": [6.5, -6.0, 18.0, -6.8, 0.0, 0.0], "PBEsol": [5.2, -7.2, 16.0, -6.2, 0.0, 0.0]}, "relaxation_volume_Å3": {"r²SCAN": 2.8, "HSE06": 2.8, "PBEsol": 2.0}, "relaxation_volume_with_the_Fermi_level_at_the_conduction_band_Å3": {"r²SCAN": -5.2, "HSE06": -5.1, "PBEsol": -5.3}}, "hop": {"largest_moves_between_its_ends": "C by (0.0, -2.4, 0.5) Å, O by (-0.1, -1.0, 0.3) Å and O by (0.1, -1.0, 0.3) Å", "barrier_eV": {"r²SCAN": 1.28, "HSE06": 1.42, "PBEsol": 1.06}, "migration_dipole_eV": {"r²SCAN": [-7.9, -20.6, -2.3, -6.7, 0.0, 0.0], "HSE06": [-7.8, -20.4, -2.4, -6.8, 0.0, 0.0], "PBEsol": [-7.6, -19.9, -2.2, -6.2, 0.0, 0.0]}, "migration_volume_Å3": {"r²SCAN": -7.9, "HSE06": -8.0, "PBEsol": -7.9}, "slopes_of_the_barrier": {"meV_per_%_of_biaxial_strain": {"(0 0 1)": {"r²SCAN": 271, "HSE06": 268, "PBEsol": 261}}, "meV_per_%_of_strain_under_uniaxial_stress": {"[1 0 0]": {"r²SCAN": 61, "HSE06": 62, "PBEsol": 57}, "[0 1 0]": {"r²SCAN": 195, "HSE06": 193, "PBEsol": 188}}}, "classical_rates_with_an_assumed_prefactor_of_1e13_per_s": {"at_400_°C": {"log10_of_hops_per_s": {"r²SCAN": 3.4, "HSE06": 2.3, "PBEsol": 5.1}, "factor_at_1_GPa_of_pressure": {"r²SCAN": 2.3, "HSE06": 2.4, "PBEsol": 2.3}, "range_of_the_methods_in_decades": 2.7}}}, "agreement_of_the_methods": "Each of the defect's volumes and slopes has 3 methods. Of the 8 that aren't close to zero, they agree on every sign, and their range is a median 6% of the largest size.", "series_in_r²SCAN": {"hydrostatic_pressure": {"volume_change_%": [-1.5, 0.0, 1.5], "pressure_GPa": [3.67, 0.0, -3.39], "lowest_form": {"mean_distance_from_C_to_its_1_nearest_O_Å": [1.516, 1.509, 1.504]}, "saddle": {"mean_distance_from_C_to_its_2_nearest_Si_Å": [1.909, 1.912, 1.916]}, "barrier_eV": [1.103, 1.28, 1.449]}, "biaxial_strain_on_(0 0 1)": {"strain_%": [-2.0, -1.0, 0.0, 1.0, 2.0], "stress_GPa": [-9.27, -4.41, 0.0, 3.98, 7.53], "volume_change_per_unit_strain": 1.38, "lowest_form": {"mean_distance_from_C_to_its_1_nearest_O_Å": [1.526, 1.517, 1.509, 1.505, 1.5]}, "saddle": {"mean_distance_from_C_to_its_2_nearest_Si_Å": [1.898, 1.906, 1.912, 1.919, 1.924]}, "barrier_eV": [0.716, 1.004, 1.28, 1.544, 1.794]}, "uniaxial_stress_along_[1 0 0]_unless_another_is_named": {"strain_%": [-1.0, 0.0, 1.0], "stress_GPa": [-4.13, 0.0, 3.83], "volume_change_per_unit_strain": 0.65, "lowest_form": {"direction": ["[0 1 0]", null, "[1 0 0]"], "mean_distance_from_C_to_its_1_nearest_O_Å": [1.515, 1.509, 1.51]}, "saddle": {"direction": ["[0 1 0]", null, "[1 0 0]"], "mean_distance_from_C_to_its_2_nearest_Si_Å": [1.909, 1.912, 1.915]}, "barrier_eV": [1.087, 1.28, 1.346]}}, "run_times": ["r²SCAN relaxation and search for lower states of the perfect supercell, in the DFT code (180 atoms): 201 s on 16 vCPUs (AMD EPYC).", "r²SCAN relaxation and search for lower states, in the DFT code (181 atoms): 245 s on 16 vCPUs (AMD EPYC).", "r²SCAN relaxations and searches for lower states under strain of the perfect supercell, in the DFT code, 4 runs (180 atoms): 239 to 641 s each on 16 vCPUs (AMD EPYC).", "r²SCAN relaxations and searches for lower states under strain, in the DFT code (181 atoms): 1,643 s on 16 vCPUs (AMD EPYC).", "r²SCAN saddle search and search for lower states, in the DFT code (181 atoms): 1,218 s on 16 vCPUs (AMD EPYC).", "r²SCAN saddle searches and searches for lower states under strain, in the DFT code (181 atoms): 2,891 s on 16 vCPUs (AMD EPYC).", "HSE06 relaxation and search for lower states of the perfect supercell, in the DFT code (180 atoms): 38 s on one H200.", "HSE06 relaxation and search for lower states, in the DFT code (181 atoms): 46 s on one H200.", "HSE06 saddle search and search for lower states, in the DFT code (181 atoms): 51 s on one H200.", "PBEsol relaxation and search for lower states of the perfect supercell, in the DFT code (180 atoms): 111 s on 8 vCPUs (AMD EPYC).", "PBEsol relaxation and search for lower states, in the DFT code (181 atoms): 206 s on 8 vCPUs (AMD EPYC).", "PBEsol saddle search and search for lower states, in the DFT code (181 atoms): 194 s on 8 vCPUs (AMD EPYC)."]}